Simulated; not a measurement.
{"guest": "N", "face": "Al₃Ti(110)", "about": "N on the face and between the atoms under it. That bears on whether it gathers at the face of a growing film of Al3Ti, or is buried in it. The face was cut from the crystal with a = 3.83, c = 8.61 Å, with Al outermost.", "coverage": "7 N atoms in the cell, or 10.0 on each nm². One goes under the face while the others stay on their sites.", "method": "Plane-wave PAW DFT in VASP 6.6.1, with its usual datasets at 450 eV. rev-vdW-DF2 made the structures, from the proposals of the learned potential PET-MAD. RPBE, BEEF-vdW and r²SCAN+rVV10 are single points on those, with all lengths scaled to each one's own lattice. The face is an ideal one, in a small cell with no other defect, and energies are electronic unless they say otherwise. The slab is Al42Ti12, 10.8 Å thick with its lowest 18 atoms held, in a cell of 0.70 nm² by 24.3 Å. Its k-mesh is 3×3 for structures and 4×4 shifted for energies, which are extrapolated from a Gaussian smearing of 0.2 eV, and have a dipole correction. The slab's runs have no spin, and each state was tested for a magnet from one start in rev-vdW-DF2. Against rev-vdW-DF2's, lengths are +1.0% in RPBE, +0.1% in BEEF-vdW, -0.4% in r²SCAN+rVV10. A depth is measured from the surface that a ball of radius 4 Å traces as it rolls over the film's nuclei. An atom is on the face where that is negative, shallow down to 2.15 Å, and deep from there to 5 Å.", "search": "PET-MAD relaxed 64 layers on the lone atom's sites, and DFT 3 of them. The layer is the lowest whose atoms all stay apart and on the face. The atom that goes under is PET-MAD's most weakly bound, among those whose removal moves no other by over 0.9 Å, if there are any. PET-MAD relaxed 480 starts of that atom, on the face and under it, and found 77 minima that leave the other atoms on their sites. DFT relaxed the lowest few of each zone. A zone's state is the lowest that ended there. Any structure in which whole planes of the film had slid was set aside, even if lower, since these values are for the unfaulted film. PET-MAD then tried 96 bands between near minima, and 48 pushes of the atom. A top is the highest saddle that DFT converged on the lowest route that was found between two states, and was followed down on both sides. A route may begin at any site on the face whose depth is less than −0.8 Å, since moves along the face are taken to be easier. A lower state or route may exist, and a hop this near the face needn't have the bulk's barrier. Last, as a test, each buried state with a film atom over 0.6 Å off its clean site was shaken at random, by about 0.08 Å an atom, and relaxed again. One such shake can miss an unstable state.", "known_errors": ["Our check against measurements, mostly quoted ones, had only lone atoms in pure metals, with no halogen and only two on a lattice site. It added the interstitials' zero-point energies. For the deepest H's energy against the enthalpy of solution in the bulk, in 14 cases (H), rev-vdW-DF2 was off by a mean 0.11 eV (24% of their mean size), and by 21% in the changes between them, which met our mark. The first figure is 42% in RPBE, 52% in BEEF-vdW and 23% in r²SCAN+rVV10. For the face's state against the deepest, beside the enthalpy of segregation, in 15 cases (C, S, Si and H), rev-vdW-DF2 was off by a mean 0.29 eV (23% of their mean size), and by 56% in the changes between them, which missed our mark. The first figure is 25% in RPBE, 25% in BEEF-vdW and 30% in r²SCAN+rVV10. Those on a lattice site were off by 0.70 eV (50%) and 0.75 eV (79%), against measurements that we had marked beforehand as weak.", "For the barriers against measured ones, most of which are of diffusion in the bulk and were set beside the inner hop's, in 15 cases (C, H, N and O), rev-vdW-DF2 was off by a mean 0.24 eV (18% of their mean size), and by 34% in the changes between them, which missed our mark. The first figure is 17% in RPBE, 19% in BEEF-vdW and 19% in r²SCAN+rVV10.", "In random samples, the differences between a case's states and tops moved by a mean 0.01 eV (1% of their mean size) and at most 0.10 eV, in 174 cases, with two more k-points each way in rev-vdW-DF2. Lone atoms' formation energies then moved by a mean 0.01 eV (1% of their mean size) and at most 0.14 eV, in 171 cases. The Bader charges' grid wasn't tested.", "Our DFT code, a second code with its own datasets, differed on the energies between states and tops by a mean 0.02 eV (1% of their mean size) and at most 0.14 eV, in 122 cases, and in r²SCAN+rVV10 by a mean 0.02 eV (1% of their mean size) and at most 0.15 eV, in 122 cases. It didn't repeat the formation energies.", "On lattice sites, a larger slab moved those differences in rev-vdW-DF2 by a mean 0.11 eV (13% of their mean size) and at most 0.53 eV, in 18 cases, and the formation energies by a mean 0.09 eV (5% of their mean size) and at most 0.59 eV, in 20 cases.", "Between the atoms, a larger slab moved those differences in rev-vdW-DF2 by a mean 0.08 eV (4% of their mean size) and at most 0.37 eV, in 9 cases, and the formation energies by a mean 0.05 eV (4% of their mean size) and at most 0.20 eV, in 9 cases.", "With three times the starts, on the same potential, 1 of 119 states and 1 of 15 tops were new or over 0.05 eV lower."], "states": {"on the face": {"mean_formation_energy_eV": {"from": "NH3 less 3/2 H2, in the gas", "rev-vdW-DF2": -0.4, "RPBE": 0.06, "BEEF-vdW": -0.25, "r²SCAN+rVV10": -0.35, "range": "0.46 eV, 174% of their mean size", "signs": "differ"}, "in_rev-vdW-DF2": {"depth_Å": -0.95, "height_over_the_clean_face's_outermost_atoms_Å": 0.52, "nearest_neighbours_Å": {"Al": [1.8, 1.83], "Ti": [1.86]}, "nearest_other_guest_Å": 2.74, "bader_charge_e": -1.95, "largest_move_of_a_film_atom_Å": 1.32, "strain_energy_of_the_film_without_its_guests_on_the_structures_mesh_eV": 5.36, "wavenumbers_cm-1": "374 556 789", "it_and_its_neighbours_Å": "N 0.00 0.00 0.52; Al 0.33 1.77 0.56; Al -1.74 0.39 0.11; Ti 0.63 -1.27 -0.69; N -0.38 -4.78 0.35; N 3.54 0.10 0.51; N 1.38 -2.37 0.75; N -1.48 2.30 0.41; N 1.80 2.74 0.76; N -4.54 -2.38 0.57"}}, "shallow": {"energy_over_that_on_the_face_eV": {"rev-vdW-DF2": -0.9, "RPBE": -0.77, "BEEF-vdW": -0.83, "r²SCAN+rVV10": -0.81, "range": "0.13 eV, 16% of their mean size", "signs": "agree"}, "in_rev-vdW-DF2": {"depth_Å": 0.53, "height_over_the_clean_face's_outermost_atoms_Å": -0.6, "nearest_neighbours_Å": {"Al": [1.87, 1.97, 2.0], "Ti": [1.92]}, "nearest_other_guest_Å": 2.73, "bader_charge_e": -2.11, "largest_move_of_a_film_atom_Å": 1.71, "strain_energy_of_the_film_without_its_guests_on_the_structures_mesh_eV": 5.67, "wavenumbers_cm-1": "372 503 687", "it_and_its_neighbours_Å": "N 0.00 0.00 -0.60; Al 1.71 -0.64 -1.04; Ti -1.08 -1.22 0.41; Al -0.48 1.38 0.73; Al -0.40 0.94 -2.31; N 2.46 -1.98 0.12; N -2.04 2.60 0.35; N 4.47 0.32 0.59; N 1.05 4.58 -0.01; N -0.28 -2.85 1.11; N -1.66 0.13 1.57"}}, "deep": {"in_rev-vdW-DF2": {"depth_Å": 2.58, "height_over_the_clean_face's_outermost_atoms_Å": -2.51, "nearest_neighbours_Å": {"Al": [1.91, 1.95, 2.01], "Ti": [2.04, 2.15]}, "nearest_other_guest_Å": 3.12, "bader_charge_e": -2.29, "largest_move_of_a_film_atom_Å": 1.33, "strain_energy_of_the_film_without_its_guests_on_the_structures_mesh_eV": 5.78, "wavenumbers_cm-1": "369 469 609", "it_and_its_neighbours_Å": "N 0.00 0.00 -2.51; Al -1.11 -1.01 -1.34; Al 1.29 0.22 -3.95; Al -1.08 1.69 -2.66; Ti 1.40 0.71 -1.21; Ti -1.17 -0.91 -4.06; N 0.44 2.04 0.33; N -0.38 -0.86 0.46; N -2.85 -3.15 0.66; N 3.05 1.17 0.02; N -2.51 1.38 1.01; N 0.37 -3.40 1.19"}}}, "barriers": {"rates": "By transition-state theory for one atom, at kT/h over the highest in free energy of the top and the two states, with no tunnelling or count of equivalent paths. Only that atom vibrates, harmonically and as in rev-vdW-DF2, with modes under 50 cm⁻¹ raised to that. At a top it has the two modes across its own motion.", "°C": [200, 300, 400], "from the face to the shallow state": {"route": "PET-MAD's route has 7 saddles, of which DFT tried the highest 4.", "inward": {"no_single_barrier_or_rate": "In rev-vdW-DF2 on the structures' mesh, the route passes a minimum 0.99 eV under this state, at a depth of -0.4 Å, from which it has to climb 1.34 eV. That minimum would hold the atom, and the top's height wouldn't give the time that this way takes.", "top_over_this_state_eV": {"rev-vdW-DF2": 0.35, "RPBE": 0.2, "BEEF-vdW": 0.2, "r²SCAN+rVV10": 0.32, "range": "0.15 eV, 56% of their mean size"}}, "outward": {"no_single_barrier_or_rate": "In rev-vdW-DF2 on the structures' mesh, the route passes a minimum 0.82 eV under this state, at a depth of -0.8 Å, from which it has to climb 2.07 eV. That minimum would hold the atom, and the top's height wouldn't give the time that this way takes.", "top_over_this_state_eV": {"rev-vdW-DF2": 1.25, "RPBE": 0.98, "BEEF-vdW": 1.04, "r²SCAN+rVV10": 1.13, "range": "0.27 eV, 25% of their mean size"}}, "top_in_rev-vdW-DF2": {"depth_Å": 0.01, "height_over_the_clean_face's_outermost_atoms_Å": 0.28, "nearest_neighbours_Å": {"Al": [1.77, 1.83], "Ti": [2.05]}, "nearest_other_guest_Å": 3.01, "bader_charge_e": -2.0, "largest_move_of_a_film_atom_Å": 2.9, "strain_energy_of_the_film_without_its_guests_on_the_structures_mesh_eV": 5.65, "wavenumbers_cm-1": "262 816", "it_and_its_neighbours_Å": "N 0.00 0.00 0.28; Al 0.76 -1.11 1.43; Al -0.41 1.74 -0.09; Ti 1.56 0.32 -1.02; N 0.58 -2.88 1.89; N -3.88 2.19 0.08; N 2.59 -1.17 1.28; N -1.03 3.49 0.11; N -2.08 -3.42 0.28; N -3.49 -0.89 0.47"}, "minima_on_its_two_sides_in_rev-vdW-DF2": {"outer": {"is": "with one of the film's atoms moved by over 1.5 Å", "depth_Å": -0.43, "eV_against_the_top_on_the_structures_mesh": -1.34}, "inner": {"is": "with one of the film's atoms moved by over 1.5 Å", "depth_Å": -0.81, "eV_against_the_top_on_the_structures_mesh": -2.07}}}, "from the shallow state to the deep state": {"route": "PET-MAD's route has 17 saddles, of which DFT tried the highest 4.", "inward": {"no_single_barrier_or_rate": "On PET-MAD the route passes a minimum 0.6 eV under this state, at a depth of -0.8 Å, from which it has to climb 2.3 eV. If it is that deep, it would hold the atom, and the top's height wouldn't give the time that this way takes.", "top_over_this_state_eV": {"rev-vdW-DF2": 1.53, "RPBE": 1.55, "BEEF-vdW": 1.57, "r²SCAN+rVV10": 1.54, "range": "0.04 eV, 3% of their mean size"}}, "outward": {"no_single_barrier_or_rate": "In rev-vdW-DF2 on the structures' mesh, the route passes a minimum 0.80 eV under this state, at a depth of -0.4 Å, from which it has to climb 1.34 eV. That minimum would hold the atom, and the top's height wouldn't give the time that this way takes.", "top_over_this_state_eV": {"rev-vdW-DF2": 0.79, "RPBE": 0.69, "BEEF-vdW": 0.64, "r²SCAN+rVV10": 0.55, "range": "0.24 eV, 36% of their mean size"}}, "top_in_rev-vdW-DF2": {"depth_Å": 0.61, "height_over_the_clean_face's_outermost_atoms_Å": -0.84, "nearest_neighbours_Å": {"Al": [1.9, 2.0, 2.0, 2.01]}, "nearest_other_guest_Å": 2.71, "bader_charge_e": -2.38, "largest_move_of_a_film_atom_Å": 1.98, "strain_energy_of_the_film_without_its_guests_on_the_structures_mesh_eV": 6.77, "wavenumbers_cm-1": "415 609", "it_and_its_neighbours_Å": "N 0.00 0.00 -0.84; Al -0.74 -1.69 -0.39; Al 0.08 -0.56 -2.75; Al 0.15 1.86 -1.57; Al 1.55 0.66 0.26; N -2.99 2.20 0.38; N -4.09 -0.43 0.45; N 2.57 -2.73 0.62; N 0.48 2.44 0.22; N 2.91 1.61 1.20; N -3.49 -2.82 1.66"}, "minima_on_its_two_sides_in_rev-vdW-DF2": {"outer": {"is": "with one of the film's atoms moved by over 1.5 Å", "depth_Å": 0.25, "eV_against_the_top_on_the_structures_mesh": -0.5}, "inner": {"is": "with one of the layer's guests under the face", "depth_Å": 1.04, "eV_against_the_top_on_the_structures_mesh": -0.65}}}}, "doubts": ["Some of these results are doubtful; see the notes after them."], "notes_on_the_results": {"doubts": ["The layer has rebuilt the face, with one of the film's atoms 1.3 Å off its clean site. The film's sites are counted from that form, and other such forms may be lower.", "The state on the face isn't the lowest that was found. A structure with one of the film's atoms moved by over 1.5 Å lies 1.71 eV lower, in rev-vdW-DF2 on the structures' mesh, and such structures weren't sought for themselves.", "The shallow state has a whole plane of the film shifted sideways by 0.3 Å, so its energy may depend on the slab's size.", "The shallow state isn't the lowest that was found. A structure with one of the film's atoms moved by over 1.5 Å lies 0.49 eV lower, in rev-vdW-DF2 on the structures' mesh, and such structures weren't sought for themselves.", "The deep state has a whole plane of the film shifted sideways by 0.3 Å, so its energy may depend on the slab's size.", "The deep state has a close rival in its zone, which is 0.06 eV lower in rev-vdW-DF2 on the structures' mesh.", "The top before the deep state has a whole plane of the film shifted sideways by 0.5 Å, so its energy may depend on the slab's size."]}, "run_times": ["rev-vdW-DF2 single points on a crystal at several volumes in VASP (4 atoms): 546 s on 16 vCPUs (AMD EPYC).", "RPBE single points on a crystal at several volumes in VASP (4 atoms): 60 s on 16 vCPUs (AMD EPYC).", "BEEF-vdW single points on a crystal at several volumes in VASP (4 atoms): 553 s on 16 vCPUs (AMD EPYC).", "r²SCAN+rVV10 single points on a crystal at several volumes in VASP (4 atoms): 242 s on 16 vCPUs (AMD EPYC).", "a search with the learned potential PET-MAD, 9 runs (54 to 61 atoms): 18 to 4,622 s each on 16 vCPUs (AMD EPYC, Intel Xeon).", "rev-vdW-DF2 relaxation of a slab in VASP, with the learned potential PET-MAD choosing the steps, 25 runs (54 to 61 atoms): 259 to 2,260 s each on 16 vCPUs (AMD EPYC, Intel Xeon).", "rev-vdW-DF2 single point on a slab in VASP, with Bader's charges by critic2, 8 runs (54 to 61 atoms): 510 to 2,243 s each on 16 vCPUs (AMD EPYC, Intel Xeon).", "RPBE, BEEF-vdW and r²SCAN+rVV10 single points on a slab in VASP, 6 runs (54 to 61 atoms): 1,980 to 3,289 s each on 16 vCPUs (AMD EPYC, Intel Xeon).", "rev-vdW-DF2 test for spin in VASP (54 atoms): 953 s on 16 vCPUs (AMD EPYC).", "rev-vdW-DF2 test for spin, force constants of a guest, and single point without it in VASP, 5 runs (61 atoms): 1,603 to 2,338 s each on 16 vCPUs (AMD EPYC, Intel Xeon).", "rev-vdW-DF2 search for a saddle in VASP, with the learned potential PET-MAD choosing the steps, 8 runs (61 atoms): 914 to 2,851 s each on 16 vCPUs (AMD EPYC, Intel Xeon).", "rev-vdW-DF2 relaxations from a saddle's two sides in VASP, with the learned potential PET-MAD choosing the steps, 2 runs (61 atoms): 3,506 to 6,398 s each on 16 vCPUs (AMD EPYC).", "rev-vdW-DF2 relaxation of a molecule, and its single points in four functionals, in VASP, 2 runs (2 to 4 atoms): 132 to 197 s each on 16 vCPUs (AMD EPYC, Intel Xeon)."]}